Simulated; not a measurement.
{"formula": "Lu2HgS4", "space_group": "Fd-3m", "property": "Bader charges", "method": {"name": "r²SCAN, with Bader's analysis of the density", "program": "our DFT code", "known_error": "In our tests on over 100 crystals, our DFT code's and VASP's mean charges of an element differed by 0.01 e in the median, and by about 0.3 e at most, in perchlorates, where our DFT code's match a calculation with all the electrons."}, "notes": ["A Bader charge is not an oxidation state: in a salt it's usually smaller, and in an alloy it also counts how the atoms share the space.", "Our own script averages the atoms' charges, and gives any maximum of the density on a bond between two like atoms of a non-metal or metalloid to those atoms.", "The values leave out spin–orbit coupling."], "caution": "The crystal's structure or ground state is in some doubt; see the notes after the results.", "values": {"mean_charges_e": {"Lu": 2.0, "Hg": 0.69, "S": -1.17}, "mean_basin_volumes_Å3": {"Lu": 13.7, "Hg": 25.6, "S": 29.3}}, "structure": {"origin_choice": 2, "cell": {"a": 11.082}, "sites": [["Lu", "16c", 0, 0, 0], ["Hg", "8b", 0.375, 0.375, 0.375], ["S", "32e", 0.2412, 0.2412, 0.2412]], "relaxed_in": "r²SCAN", "starting_structure": "a calculated one, made by putting other elements into a structure from the Materials Project or the Crystallography Open Database and relaxing it with the learned potential PET-OMat"}, "ground_state": {"method": "r²SCAN", "program": "our DFT code", "energy_above_hull_meV_per_atom": 0, "magnetic_order": "none"}, "notes_on_the_results": {"notes": ["The remaining notes are on the crystal's structure and ground state.", "Learned potentials relaxed some other structures of this formula and put them higher, and DFT didn't calculate them, so one may still be lower.", "Without spin–orbit coupling, a narrow gap in r²SCAN of a compound of Sb, Te, Hg or Tl can be too wide as well as too narrow."]}, "run_times": {"this_property": ["Our DFT code, r²SCAN single point with Bader charges (14 atoms, 5×5×5 k-mesh): 18 s on 4 vCPUs (Intel Xeon)."]}}